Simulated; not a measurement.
{"formula": "Sr2CuF8", "space_group": "P-1", "property": "effective masses", "method": {"name": "r²SCAN without spin–orbit coupling or phonons, as the bare bands' conductivity masses, averaged over each edge's carriers at 300 K", "program": "The DFT code and BoltzTraP2 26.3.1"}, "notes": ["A carrier's mass is the harmonic mean over directions.", "The distance to the next band is the least at one k-point, among the states within 0.1 eV of the edge.", "A density-of-states mass is that of one band with both spins which would hold as many carriers.", "The moments are held in their order, which a real crystal may have lost at 300 K. Another order, even of nearly the same energy, can halve or double a heavy mass.", "Values are capped at 50 mₑ. A heavier mass is only rough, and the interpolation's noise can make it far too light.", "Coordinates of k are in the reciprocal axes of the conventional cell.", "The remaining notes are on the crystal's structure and ground state.", "Where the moments lie on non-metals, the gap in r²SCAN can be far narrower than a hybrid functional's.", "r²SCAN can choose the wrong magnetic order, or give one to a crystal that really has none."], "caution": "Some of these results are doubtful; see the notes after them.", "values": {"electron_mass_mₑ": 11, "electron_masses_by_direction_mₑ": {"at 2° from [1−10]": 4.2, "at 12° from [111]": "over 50", "at 10° from [11−1]": "over 50"}, "electron_density_of_states_mass_mₑ": 12, "effective_density_of_conduction_states_at_300_K_per_cm3": 1.1e+21, "conduction_bottom_at": "zone-boundary point k = (0.5, 0.5, 0)", "distance_to_the_next_conduction_band_of_its_spin_eV": 0.1, "distance_to_the_conduction_bottom_of_the_other_spin_eV": 0.02, "hole_mass_mₑ": 3.9, "hole_masses_by_direction_mₑ": {"at 28° from [11−1]": 1.4, "at 3° from [1−1−1]": 22, "at 26° from a": "over 50"}, "hole_density_of_states_mass_mₑ": 7.5, "effective_density_of_valence_states_at_300_K_per_cm3": 5.1e+20, "valence_top_at": "zone-boundary point k = (0.5, 0, 0.5)", "distance_to_the_next_valence_band_of_its_spin_eV": 0.17, "distance_to_the_valence_top_of_the_other_spin_eV": 0.1}, "structure": {"cell": {"a": 4.546, "b": 4.897, "c": 7.328, "alpha": 71.6, "beta": 76.77, "gamma": 82.43}, "sites": [["Sr", "2i", 0.3426, 0.4345, 0.3074], ["Cu", "1a", 0, 0, 0], ["F", "2i", 0.2304, 0.694, 0.962], ["F", "2i", 0.1874, 0.3838, 0.6692], ["F", "2i", 0.3093, 0.9198, 0.5055], ["F", "2i", 0.7576, -0.0401, 0.8575]], "relaxed_in": "r²SCAN", "starting_structure": "a calculated one from the Alexandria database"}, "ground_state": {"method": "r²SCAN", "program": "dft", "energy_above_hull_meV_per_atom": 87, "magnetic_order": "ferromagnetic", "kind_of_order_is_decided_in_this_method": false}, "notes_on_the_results": {"notes": ["Electrons, whose edge lies at the zone-boundary point k = (0.5, 0.5, 0): 4.18 mₑ at 2° from [1−10], 52 at 12° from [111] and 150 at 10° from [11−1], with a harmonic mean of 11.3. Their density-of-states mass, that of one band with both spins which would hold as many carriers as all their valleys do, is 12.2 mₑ. At the edge's own wavevector, the next band of its spin lies 0.24 eV higher. Among the states within 0.1 eV of the edge, that vertical distance falls to about 0.10 eV. The other spin's edge lies about 0.02 eV higher.", "Holes, whose edge lies at the zone-boundary point k = (0.5, 0, 0.5): 1.41 mₑ at 28° from [11−1], 21.9 at 3° from [1−1−1] and 230 at 26° from a, with a harmonic mean of 3.95. Their density-of-states mass, that of one band with both spins which would hold as many carriers as all their valleys do, is 7.47 mₑ. At the edge's own wavevector, the next band of its spin lies 0.35 eV lower. Among the states within 0.1 eV of the edge, that vertical distance falls to about 0.17 eV. The other spin's edge lies about 0.10 eV lower.", "The gap of these bands, 1.22 eV, is well under HSE06's, 2.92, so their edges may be other states than the real ones, or have other shapes.", "A check of the slopes at some points suggests that the interpolation makes the holes about 8% too light.", "The remaining notes are on the crystal's structure and ground state.", "The crystal's relaxation moved far from the starting structure.", "Started from a learned potential's guess instead, DFT relaxes the crystal into another form, with space group P-1 and 12.85 Å³ per atom, which is 63 meV per atom lower, and which the energy above the hull doesn't count.", "The magnetic order is undecided, since the lowest states are too close to rank with confidence.", "The gap depends on the order: in r²SCAN and on the same k-points, another state, with opposed spins and no net moment, has a gap that is 0.06 eV wider."], "on_the_method": {"known_error": "We have no test on magnets or on bands as narrow as its electrons' and holes', whose masses depend strongly on the functional, and whose real carriers often hop as small polarons."}}, "run_times": {"this_property": ["r²SCAN single point with band energies, 5 runs (11 atoms, 320 k-points, spin-polarised): from 21 s (bands at 201 k-points) to 25 s (bands at 320 k-points) on 16 vCPUs (AMD EPYC), summing to 1.9 min.", "BoltzTraP2, band interpolation and Boltzmann transport (11 atoms, 9 bands, 732 irreducible k-points): 16 s on 4 vCPUs (AMD EPYC).", "Together these used 32 vCPU-minutes."]}}